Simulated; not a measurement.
{"material": "amorphous Al₅₃Si₃₄Y₁₃ oxide", "family": "silicate glasses and oxynitrides", "design": {"base": "Al", "second": "Y", "second_percent": 13, "third": "Si", "third_percent": 34, "fourth": null, "fourth_percent": 0, "nitrogen": 0}, "nominal_atomic_percent": {"Al": 19.85, "O": 62.55, "Si": 12.73, "Y": 4.87}, "method": "The learned potential PET-MAD-S 1.6 cooled 6 melts of about 98 atoms (starting temperature 3700 to 4100 K) at 81 to 90 K/ps, with its pressure corrected to DFT's, to 45% of their starting temperature, and then to 300 K in a few ps. r²SCAN+rVV10 then relaxed each glass's atoms and volume at 0 K. Springs kept the hot anions from pairing. So fast a quench leaves more disorder than a real glass has, and the composition may really crystallise or unmix. VASP then calculated the cells in r²SCAN+rVV10 at one k-point, without spin. A cell counts as relaxed if no force is over 0.15 eV/Å. A learned potential proposes how the ions follow a strain or a field, and directions in which it slides are pinned. That can leave one cell's modulus a fifth too high. The moduli are Voigt's averages, an upper bound. Neighbours are counted within 1.32 times the cation's usual distance to its three nearest anions, and their means are over the cations. The mean bond length averages each kind of bond's median. The formation energy is from the elements' crystals and molecules, whose runs had their own cutoff and k-meshes, with no correction. The electrons' responses are plain r²SCAN's. The spectrum is of independent electrons on a finer mesh, with the empty bands raised by HSE06's shift. Tauc's line is fitted where α is 30,000 to 200,000 per cm, and no gap is given where it ends well below the cells' lowest transitions. The index is at 633 nm, from ε∞ in a finite field, with that spectrum's dispersion.", "check_against_measurements": {"summary": "Against measurements on dense films and bulk glasses of oxides and oxynitrides, this method's mean error, and its root-mean-square error in a change, were: density 1% low and 5% (45 cases); Young's modulus 18% low and 21% (29 cases); index 1% high and 3% (34 cases); dielectric constant κ 3% low and 37% (76 cases); Tauc gap 13% low and 23% (31 cases, and 1 with no value). Over amorphous materials of all sorts, they were 1% high and 2% for 50 bond lengths, and 1% high and 13% for 53 coordination numbers. No formation energy or thermal conductivity was compared.", "properties": {"density": {"bar": "met", "least_change_taken_as_resolved": "12%"}, "Young's modulus": {"bar": "missed, with an error in a change of 21% (23% among films), against a bar of 11% and 64% for predicting no change", "least_change_taken_as_resolved": "26%"}, "refractive index": {"bar": "missed, with an error in a change of 4.1% among films, against a bar of 3.5% and 19% for predicting no change", "least_change_taken_as_resolved": "7%"}, "dielectric constant κ": {"bar": "missed, with an error in a change of 37% (45% among films), against a bar of 15% and 90% for predicting no change", "least_change_taken_as_resolved": "45%"}, "Tauc gap": {"bar": "missed, with an error in a change of 23%, against a bar of 9% and 39% for predicting no change", "least_change_taken_as_resolved": "26%"}, "mean bond length": {"bar": "missed, with an error in a change of 2.7% among films, against a bar of 2% and 22% for predicting no change", "least_change_taken_as_resolved": "4%"}, "mean coordination number": {"bar": "missed, with an error in a change of 13% (15% among films), against a bar of 10% and 69% for predicting no change", "least_change_taken_as_resolved": "17%"}}}, "density_g_per_cm3": {"mean": 3.133, "standard_error": 0.042, "cells": 6}, "youngs_modulus_gpa": {"mean": 107.542, "standard_error": 5.742, "cells": 5}, "refractive_index": {"mean": 1.64, "standard_error": 0.009, "cells": 4}, "static_dielectric_constant": {"mean": 7.251, "standard_error": 0.18, "cells": 4}, "tauc_gap_ev": {"mean": 6.388, "standard_error": 0.051, "cells": 4}, "mean_coordination": {"mean": 4.511, "standard_error": 0.038, "cells": 6}, "mean_bond_length_angstrom": {"mean": 1.837, "standard_error": 0.006, "cells": 6}, "formation_energy_ev_per_atom": {"mean": -3.204, "standard_error": 0.004, "cells": 6}, "reuss_lower_bound_on_youngs_modulus_gpa": 98.76, "neighbours": {"Al": {"O": {"number": 4.376, "median_distance_angstrom": 1.788}}, "O": {"Al": {"number": 1.388, "median_distance_angstrom": 1.788}, "Si": {"number": 0.816, "median_distance_angstrom": 1.627}, "Y": {"number": 0.499, "median_distance_angstrom": 2.318}}, "Si": {"O": {"number": 4.013, "median_distance_angstrom": 1.627}}, "Y": {"O": {"number": 6.345, "median_distance_angstrom": 2.318}}}, "spectrum": {"note": "Near and below the gap it includes the defect states that so fast a quench leaves.", "photon_energy_ev": [5.4, 5.9, 6.4, 6.9, 7.4, 7.9, 8.4, 8.9, 9.4], "epsilon_2": [0.0, 0.005, 0.031, 0.129, 0.317, 0.658, 1.024, 1.387, 1.743]}, "notes_on_the_results": {"remarks": ["Cell 1 gave no elastic constants. They came out unstable, which this method's noise can cause.", "HSE06's highest filled and lowest empty levels at Γ, which may be a defect's, lie 5.74, 5.74, 5.69, 6.11 eV apart in the cells. It puts the six levels on each side of the gap 1.20 eV further apart, on average, than r²SCAN does.", "Tauc's line is fitted to the cells' mean r²SCAN spectrum of independent electrons, raised by that much, where α is 30,000 to 200,000 cm⁻¹. α first reaches 10,000 cm⁻¹ at 6.60 eV and 100,000 cm⁻¹ at 7.75 eV.", "The cells' own indices are 1.656, 1.640, 1.614, 1.649, and those cells' mean density is 3.099 g/cm³."]}, "run_times": ["melt and quench on the learned potential PET-MAD-S 1.6 (with VASP's single points, to correct its pressure), 6 runs (96 to 104 atoms): 2,570 to 10,517 s each on 4 vCPUs (AMD EPYC, Intel Xeon).", "r²SCAN+rVV10 relaxation in VASP, 6 runs (96 to 104 atoms): 221 to 573 s each on 16 vCPUs (AMD EPYC, Intel Xeon).", "r²SCAN response to a field in VASP, 4 runs (96 to 99 atoms): 1,222 to 1,649 s each on 16 vCPUs (AMD EPYC).", "r²SCAN+rVV10 force constants in VASP, 4 runs (96 to 99 atoms): 440 to 637 s each on 16 vCPUs (AMD EPYC, Intel Xeon).", "r²SCAN+rVV10 elastic constants in VASP, with no result: 882 s on 16 vCPUs (AMD EPYC).", "HSE06 levels in VASP, 4 runs (96 to 99 atoms): 152 to 448 s each on 16 vCPUs (AMD EPYC, Intel Xeon).", "r²SCAN optical spectrum in VASP, 4 runs (96 to 99 atoms): 514 to 757 s each on 16 vCPUs (AMD EPYC).", "r²SCAN+rVV10 elastic constants in VASP, 5 runs (96 to 104 atoms): 660 to 1,057 s each on 16 vCPUs (AMD EPYC)."]}